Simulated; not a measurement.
{"formula": "Cu2TeS", "space_group": "P-4m2", "property": "electric field gradients and quadrupole couplings", "method": {"name": "r²SCAN", "program": "dft", "known_error": "In our tests on 74 crystals, 83 quadrupole couplings of various elements lay typically 10% from the measured ones, and within 25% four times in five, though small ones can be far off."}, "notes": ["The gradients are for atoms at rest. Vzz is the tensor's principal value of largest size. A coupling is the size of eQVzz/h, for the isotope's tabulated quadrupole moment Q (Stone, IAEA, INDC(NDS)-0833, 2021).", "Spin–orbit coupling is left out, which can move the gradients at and beside Te. In our tests it moved some heavy elements' by next to nothing, and Bi's in Bi₂Se₃ by over half."], "caution": "Some of these results are doubtful; see the notes after them.", "structure": {"cell": {"a": 3.81, "c": 5.689}, "sites": [["Cu", "2g", 0, 0.5, 0.2967], ["Te", "1a", 0, 0, 0], ["S", "1c", 0.5, 0.5, 0.5]], "relaxed_in": "r²SCAN", "starting_structure": "a calculated one from the Alexandria database"}, "values": {"sites": {"Cu": {"Vzz_1e21_V_per_m2": -4.71, "asymmetry": 0.8, "Vzz_axis": "at right angles to c", "isotope": "63Cu", "quadrupole_coupling_size_MHz": 25.0, "highest_NQR_line_MHz": 13.8}, "Te": {"Vzz_1e21_V_per_m2": -20.6, "asymmetry": 0.0}, "S": {"Vzz_1e21_V_per_m2": 2.78, "asymmetry": 0.0, "isotope": "33S", "quadrupole_coupling_size_MHz": 4.66, "highest_NQR_line_MHz": 2.33}}}, "ground_state": {"method": "r²SCAN", "program": "dft", "energy_above_hull_meV_per_atom": 1, "magnetic_order": "none"}, "notes_on_the_results": {"notes": ["By Löwdin's projections, Cu's d orbitals hold 9.66 electrons, and dxy + dx²−y² − (dxz + dyz)/2 − dz² is +0.02, with z along the axis of Vzz. These counts move charge from anions to cations, so they compare only between sites with like neighbours, and to about 0.03 electron. A positive imbalance makes Vzz more positive, but uneven p orbitals, which aren't counted, often outweigh it.", "At Te and S, a coarser mesh of k-points may change the gradient by up to a quarter, or by 0.04 × 10²¹ V/m² where it is small."]}, "run_times": {"this_property": ["r²SCAN single point with electric field gradients (4 atoms, 12,348 k-points): 27 s on 16 vCPUs (AMD EPYC).", "r²SCAN single point with electric field gradients (4 atoms, 4,500 k-points): 41 s on 4 vCPUs (AMD EPYC).", "r²SCAN single point (4 atoms, 2,592 k-points): 24 s on 4 vCPUs (AMD EPYC).", "Together these used 12 vCPU-minutes."]}}